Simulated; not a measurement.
{"formula": "DyRh2Ge2", "space_group": "I4/mmm", "property": "plasma frequency and Fermi velocity", "method": {"name": "r²SCAN", "program": "Our DFT code and BoltzTraP2 26.3.1", "known_error": "In our tests on 28 metals, its plasma frequencies missed the measured ones by 13% in the median and were mostly too high, most of all in the magnets Fe and FeSn, at 1.7 and 2.6 times the measured."}, "notes": ["BoltzTraP2 interpolated the bands from 210 irreducible k-points. The sums over the Fermi surface are at 300 K, without spin–orbit coupling. The plasma frequency is Drude's, unscreened. All electrons are taken to have one mean free path λ, which isn't calculated. Correlations that make electrons heavier are left out.", "The remaining notes are on the crystal's structure and ground state.", "Dy is calculated as trivalent, with its 4f electrons held in the core, so their moment and levels are left out. Its PAW file is pslibrary's, regenerated with an added f projector that was set by agreement with VASP."], "structure": {"cell": {"a": 4.103, "c": 10.281}, "sites": [["Dy", "2a", 0, 0, 0], ["Rh", "4d", 0, 0.5, 0.25], ["Ge", "4e", 0, 0, 0.3783]], "relaxed_in": "r²SCAN", "starting_structure": "a calculated one from the Materials Project"}, "values": {"plasma_frequency_eV": 4.07, "rms_fermi_velocity_1e5_m_per_s": 4.63, "resistivity_times_mean_free_path_1e-16_ohm_m2": 16.2, "lowest_plasma_frequency_eV": 3.43, "highest_plasma_frequency_eV": 5.11, "resistivity_times_mean_free_path_along_best_axis_1e-16_ohm_m2": 11.2, "resistivity_times_mean_free_path_along_worst_axis_1e-16_ohm_m2": 20.9}, "ground_state": {"method": "r²SCAN", "program": "our DFT code", "energy_above_hull_meV_per_atom": 0, "magnetic_order_without_4f_moments": "none"}, "notes_on_the_results": {"notes": ["The plasma frequency is 3.43 eV in the ab plane and 5.11 along c, with a root mean square of 4.07. On their own k-mesh, these sums have 0.51 states per eV and atom at the Fermi level.", "The resistivity times λ is 20.9 × 10⁻¹⁶ Ω m² in the ab plane and 11.2 along c, with a harmonic mean of 16.2."]}, "run_times": {"this_property": ["Our DFT code, r²SCAN single point with band energies, 3 runs (5 atoms, 512 k-points): from 14 s (bands at 89 k-points) to 30 s (bands at 320 k-points) on 4 vCPUs, summing to 62 s.", "BoltzTraP2, band interpolation and Boltzmann transport, 2 runs (5 atoms, 3 bands): 7 s (89 irreducible k-points) and 7 s (210 irreducible k-points) on 4 vCPUs (Intel Xeon).", "Together these used 5.1 vCPU-minutes."]}}